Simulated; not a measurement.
{"formula": "PtAs2", "space_group": "Pa-3", "property": "relaxed structure and ground state", "method": {"name": "optB88-vdW", "program": "VASP 6.6.1", "in_general": "The crystal is relaxed with density functional theory in VASP, a plane-wave PAW code, using optB88-vdW, a nonlocal van der Waals functional, with spin. DFT starts from a learned potential's guess (PET-MAD or PET-OMat) where that lies near the starting structure, and from the starting structure too where the guess goes far. A few collinear magnetic orders are tried wherever a moment survives, and the relaxation keeps the starting symmetry unless such an order lowers it. All this is at 0 K, for perfectly ordered crystals, without zero-point energy, spin–orbit coupling or a Hubbard U. VASP gives the energies, forces and stresses, and our own optimiser moves the atoms and the cell, with the stress corrected for the finite cutoff."}, "structure": {"cell": {"a": 6.071}, "sites": [["Pt", "4a", 0, 0, 0], ["As", "8c", 0.3836, 0.3836, 0.3836]], "relaxed_in": "optB88-vdW", "starting_structure": "a measured one from the Crystallography Open Database", "before_relaxation": {"space_group": "Pa-3", "cell": {"a": 5.967}, "sites": [["Pt", "4a", 0, 0, 0], ["As", "8c", 0.383, 0.383, 0.383]]}}, "values": {"volume_Å3_per_atom": 18.64, "density_g_per_cm3": 10.24, "formation_energy_eV_per_atom": -0.489, "band_gap_eV": 0.0, "magnetic_order": "none"}, "measured": ["Measured at an unlisted temperature: a = 5.967 Å (Stassen and Heyding, Canadian Journal of Chemistry, 1968; COD 9012408). The relaxed volume is 5.3% larger. In the measured cell, the relaxed fractional coordinates put every atom within 0.01 Å of its measured place."], "notes_on_the_results": {"notes": ["Relaxed PtAs₂: space group Pa-3, 12 atoms in the primitive cell, 18.64 Å³ per atom, 10.24 g/cm³", "Neighbours: Pt has 6 As at 2.53 Å [PtAs₆ octahedron, angles 86 to 94°]. As has 1 As at 2.45 Å and 3 Pt at 2.53 Å.", "Formation energy: −0.489 eV per atom, from fcc Pt (space group Fm-3m) and grey As (space group R-3m).", "Magnetism: no moments survive from a start with parallel spins.", "Band gap (optB88-vdW): none, or under 0.05 eV, as the valence and conduction bands touch or nearly do. The density of states at the Fermi level, averaged over about 0.1 eV, is under 0.02 per eV per atom."]}, "run_times": {"this_calculation": ["VASP, optB88-vdW single point, 3 runs (12 atoms): from 31 s (3×3×3 k-mesh, spin-polarised, light settings) to 67 s (128 k-points) on 16 vCPUs, summing to 2.4 min.", "The learned potential PET-OMat, finite-difference Hessian to precondition DFT's relaxation, 2 runs (12 atoms): 8 to 12 s each on 4 vCPUs (AMD EPYC).", "VASP, optB88-vdW relaxation, 2 runs (12 atoms): 2.1 min (54 k-points, 5 steps) and 2.6 min (5×5×5 k-mesh, 3 steps) on 16 vCPUs (AMD EPYC).", "VASP, optB88-vdW single point with band energies (12 atoms, 5×5×5 k-mesh, bands at 143 k-points): 3.8 min on 16 vCPUs (Intel Xeon).", "Together these used 2.9 vCPU-hours."]}}